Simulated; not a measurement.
{"material": "amorphous SiO₂/largely crystalline HfO₂ with an oxide layer of 50% Ho and 50% Tl", "family": "dipole layers between amorphous silica and largely crystalline hafnia", "design": {"dopant": "Ho", "codopant": "Tl", "share": 50}, "added_cations_1e14_per_cm2": {"Ho": 3.63, "Tl": 3.63}, "method": "Learned potentials made this structure. NEP89 quenched the two films, and PET-MAD relaxed them, and then, with every mass set to 25 u, melted the middle of the stack at 5000 K, held it at 3200 K for 4.5 ps, cooled it to 1400 K in 9 ps and then to 100 K, and relaxed it. r²SCAN in our DFT code at 500 eV (PAW, Γ point, dipole correction) then relaxed it for up to 12 steps, towards 0.12 eV/Å. Atoms tagged 0 stayed where the potentials put them, and those tagged 2 moved as one body. The undoped stacks' and crystalline oxides' values were calculated beforehand in our DFT code, with the same PAW files. A threshold shift is the vacuum step of a blank, which is the same stack with a layer of HfO₂, less this stack's. The learned potential is poor for open 4f shells, so it melted Y in place of Ho, and only the DFT relaxation tells the two apart. There Ho is trivalent, with its 4f electrons held in the core, so their levels are left out of the gap.", "check_against_measurements": "This method missed its check: for six elements, differences between mean shifts were 0.32 V off, where 0.25 was allowed and predicting no change gives 0.44. That supports a large change's direction, and not its size. The other quantities are unchecked. No measured shift was compared for Ho. No measured shift was compared for Tl.", "limits": "There is no silicon channel, gate metal or fixed charge, and the layer was put at the interface by hand. The potentials have no explicit long-range electrostatics. PET-MAD's energies favour large dipoles more than r²SCAN's do, so it probably exaggerates differences between layers. The slab's free faces can set its gap. The melt's height is fixed by an assumed volume for each oxide, which the added thickness mostly repeats.", "note": "This is one small glass. Its step scatters from glass to glass by 0.6 to 1.2 V, depending on the layer, so only the mean of many is a prediction. A state's shares are as our DFT code divides it among the atoms, and another division would give other shares.", "caution": "Some of these results are doubtful; see the notes after them.", "zero_of_the_shifts": "The blank only adds HfO₂ to HfO₂, which should shift nothing, yet its vacuum step lies 0.26 ± 0.05 V from that of the stack with no layer, for an unknown cause. So the zero of these shifts is unsure by about that much, and those from the blank were mostly more negative than the measured ones.", "threshold_shift_of_all_cells_V": {"mean": -0.807, "standard_error": 0.076, "cells": 126, "mean_from_the_stack_with_no_layer": -0.536}, "r2SCAN": {"vacuum_step_hafnia_less_silica_eV": 0.078, "slab_gap_eV": 3.302, "highest_filled_state_shares": {"Si": 0.01, "O": 0.62, "Hf": 0.03, "Tl": 0.33, "Ho": 0.01}, "lowest_empty_state_shares": {"Si": 0.03, "O": 0.41, "Hf": 0.02, "Tl": 0.47, "Ho": 0.07}, "threshold_shift_V": -1.238, "largest_force_left_eV_per_angstrom": 0.083, "dopants": {"Ho": {"effective_coordination_number": 4.29, "oxygen_bond_angstrom": 2.177, "share_of_its_oxygens_on_Si": 0.69, "share_of_its_oxygens_on_Hf": 0.38}, "Tl": {"effective_coordination_number": 4.42, "oxygen_bond_angstrom": 2.749, "share_of_its_oxygens_on_Si": 0.7, "share_of_its_oxygens_on_Hf": 0.6}}, "Si_O_Si_bridges": 39, "oxygens_on_one_Si": 18, "O_O_bonds": 0}, "structure_from_the_learned_potentials": {"cell_angstrom": [10.5, 10.5, 30.0], "elements": "Si Si O O Si O Si O Si Si O O O O O O Si O O Si O O Si O O O O O Si O O O O Si O O Si Si O O Si O Si Si O O Si Si O O O O O O Si O O O O O O O Si O O Si O Si Si O O Si O O O O O O Hf O Hf O O O Hf O O O O O O O Hf O O Hf O O O Hf O Hf Hf Hf Hf O Hf O Hf Hf O Hf O O O O O Hf O O Hf Hf O O Hf Hf O O O O O O O O O Hf Hf O O O Hf O Hf Hf Tl O Tl O Ho Tl O O Ho O Ho Tl O Ho O O", "tags": "0101000011100001110111100100111111100110000111000101011000111001111011102221111221112111112212221111212212212112212121122121211112111222112111121111111111111111", "positions_angstrom": [[4.026, 0.804, 6.418], [8.74, 4.73, 10.648], [7.85, 9.579, 5.572], [7.909, 6.143, 10.196], [6.425, 9.243, 6.329], [7.815, 1.216, 8.785], [9.622, 6.257, 6.247], [5.628, 2.714, 9.065], [4.888, 8.103, 10.939], [2.854, 2.413, 11.236], [3.99, 2.09, 14.656], [0.784, 2.546, 5.727], [5.471, 4.987, 5.778], [0.204, 5.222, 5.546], [9.85, 6.064, 7.865], [5.649, 7.597, 9.597], [6.994, 2.166, 9.794], [1.84, 9.503, 9.419], [6.724, 6.075, 7.839], [6.47, 6.249, 9.39], [10.194, 4.519, 9.94], [3.513, 3.658, 10.434], [6.445, 5.835, 15.547], [9.876, 7.841, 5.9], [8.093, 5.905, 5.737], [2.499, 0.198, 13.553], [2.8, 4.302, 5.666], [1.184, 4.244, 7.739], [0.441, 5.618, 18.803], [1.806, 4.774, 18.9], [1.32, 6.63, 9.445], [2.154, 1.579, 9.993], [5.048, 10.237, 13.859], [4.653, 3.968, 9.36], [5.558, 5.098, 10.045], [3.598, 0.368, 7.951], [8.024, 10.09, 8.695], [1.74, 8.078, 10.261], [3.648, 1.433, 17.524], [4.524, 2.376, 6.261], [1.084, 0.961, 6.03], [5.212, 10.276, 5.945], [9.383, 9.387, 6.141], [6.915, 10.112, 11.331], [8.89, 1.264, 18.123], [4.028, 1.592, 12.038], [1.238, 4.073, 6.127], [2.177, 0.593, 8.74], [4.113, 4.438, 7.918], [5.384, 9.652, 11.018], [6.049, 7.687, 5.931], [3.272, 7.86, 10.892], [2.629, 0.649, 5.549], [7.585, 6.48, 16.57], [3.974, 0.832, 13.516], [6.734, 9.429, 7.931], [9.28, 9.691, 7.746], [1.032, 0.646, 7.617], [7.871, 3.458, 10.165], [8.854, 4.936, 12.2], [0.732, 8.252, 11.582], [10.432, 10.447, 5.448], [4.257, 4.004, 6.361], [5.488, 7.302, 12.205], [6.848, 1.249, 11.151], [0.585, 8.26, 13.27], [9.728, 7.5, 13.792], [0.467, 5.274, 8.759], [1.299, 0.288, 14.667], [7.559, 9.507, 12.676], [0.222, 9.747, 13.974], [6.55, 6.152, 6.244], [5.369, 9.838, 23.74], [7.834, 8.419, 22.397], [2.819, 9.962, 23.853], [3.073, 8.532, 18.327], [5.174, 6.841, 15.51], [0.2, 1.252, 21.887], [2.51, 3.095, 18.062], [10.342, 9.989, 23.896], [9.67, 1.415, 23.543], [6.769, 4.802, 18.607], [0.665, 6.721, 20.032], [3.27, 4.876, 13.802], [9.437, 4.752, 23.41], [0.718, 1.809, 14.557], [8.057, 9.581, 16.434], [7.102, 5.89, 14.072], [6.062, 8.681, 18.196], [0.163, 4.769, 21.851], [2.93, 6.619, 23.781], [7.858, 4.567, 22.226], [5.026, 1.481, 19.788], [0.434, 3.078, 23.69], [8.303, 6.445, 23.871], [6.59, 10.023, 22.17], [6.735, 1.693, 15.326], [1.809, 10.411, 16.123], [5.221, 5.176, 21.715], [4.625, 8.683, 19.575], [5.398, 1.363, 21.934], [6.964, 6.831, 18.51], [4.073, 8.301, 23.291], [1.763, 3.074, 22.164], [7.6, 10.219, 18.349], [2.586, 8.328, 21.877], [1.475, 10.025, 22.247], [6.09, 4.256, 15.803], [4.125, 1.115, 23.544], [10.011, 1.217, 19.763], [4.97, 6.605, 19.288], [9.496, 8.094, 23.448], [0.243, 6.505, 23.752], [4.415, 3.899, 17.787], [2.664, 4.866, 21.936], [6.27, 3.15, 20.33], [5.651, 1.805, 24.552], [4.947, 4.583, 19.657], [0.353, 9.196, 17.891], [8.521, 3.025, 24.252], [6.799, 6.393, 22.353], [8.075, 4.252, 20.118], [7.909, 0.935, 22.822], [7.614, 6.377, 20.45], [4.193, 5.002, 23.445], [5.308, 2.446, 16.522], [9.623, 4.7, 18.95], [5.248, 8.322, 21.584], [1.074, 10.041, 20.151], [3.35, 3.079, 23.614], [0.073, 8.314, 21.856], [8.608, 8.04, 18.517], [6.274, 10.269, 20.153], [5.422, 6.831, 23.728], [2.603, 1.21, 22.022], [1.557, 6.529, 22.183], [2.35, 3.298, 14.373], [8.882, 10.045, 20.063], [5.882, 4.358, 24.232], [3.586, 2.991, 20.049], [2.152, 10.299, 18.136], [7.998, 9.54, 10.206], [10.24, 8.525, 19.66], [6.711, 2.872, 23.312], [9.995, 1.936, 12.394], [9.003, 2.613, 20.658], [6.436, 3.522, 13.274], [6.177, 1.331, 18.043], [9.567, 7.918, 16.417], [9.143, 3.039, 16.386], [1.78, 2.9, 12.316], [1.939, 3.657, 16.239], [6.998, 10.229, 14.704], [3.682, 10.495, 19.743], [3.897, 6.872, 13.753], [2.86, 6.556, 16.87], [1.937, 7.712, 13.907], [7.969, 6.99, 12.58], [1.18, 1.704, 18.696], [0.245, 6.428, 17.418]]}, "structure_after_r2SCAN": {"cell_angstrom": [10.5, 10.5, 30.0], "elements": "Si Si O O Si O Si O Si Si O O O O O O Si O O Si O O Si O O O O O Si O O O O Si O O Si Si O O Si O Si Si O O Si Si O O O O O O Si O O O O O O O Si O O Si O Si Si O O Si O O O O O O Hf O Hf O O O Hf O O O O O O O Hf O O Hf O O O Hf O Hf Hf Hf Hf O Hf O Hf Hf O Hf O O O O O Hf O O Hf Hf O O Hf Hf O O O O O O O O O Hf Hf O O O Hf O Hf Hf Tl O Tl O Ho Tl O O Ho O Ho Tl O Ho O O", "tags": "0101000011100001110111100100111111100110000111000101011000111001111011102221111221112111112212221111212212212112212121122121211112111222112111121111111111111111", "positions_angstrom": [[4.026, 0.804, 6.418], [8.715, 4.766, 10.646], [7.85, 9.579, 5.572], [7.877, 6.182, 10.18], [6.425, 9.243, 6.329], [7.815, 1.216, 8.785], [9.622, 6.257, 6.247], [5.628, 2.714, 9.065], [4.835, 8.134, 10.882], [2.758, 2.5, 11.155], [3.647, 2.219, 14.524], [0.784, 2.546, 5.727], [5.471, 4.987, 5.778], [0.204, 5.222, 5.546], [9.85, 6.064, 7.865], [5.558, 7.592, 9.533], [6.997, 2.183, 9.788], [1.836, 9.523, 9.417], [6.724, 6.075, 7.839], [6.438, 6.269, 9.382], [10.169, 4.55, 9.937], [3.457, 3.725, 10.37], [6.238, 5.958, 15.432], [9.876, 7.841, 5.9], [8.093, 5.905, 5.737], [2.222, 0.341, 13.333], [2.8, 4.302, 5.666], [1.184, 4.244, 7.739], [0.06, 5.873, 18.649], [1.375, 4.956, 18.739], [1.32, 6.638, 9.418], [2.09, 1.639, 9.924], [4.723, 10.291, 13.806], [4.656, 3.973, 9.355], [5.554, 5.102, 10.044], [3.598, 0.368, 7.951], [8.024, 10.09, 8.695], [1.69, 8.09, 10.241], [3.243, 1.654, 17.3], [4.524, 2.376, 6.261], [1.084, 0.961, 6.03], [5.212, 10.276, 5.945], [9.383, 9.387, 6.141], [6.844, 10.136, 11.291], [8.49, 1.492, 17.937], [3.911, 1.66, 11.947], [1.238, 4.073, 6.127], [2.177, 0.593, 8.74], [4.113, 4.438, 7.918], [5.325, 9.686, 10.915], [6.049, 7.687, 5.931], [3.215, 7.882, 10.905], [2.629, 0.649, 5.549], [7.311, 6.672, 16.469], [3.71, 0.936, 13.425], [6.734, 9.429, 7.931], [9.28, 9.691, 7.746], [1.032, 0.646, 7.617], [7.867, 3.483, 10.143], [8.818, 5.002, 12.191], [0.621, 8.266, 11.499], [10.432, 10.447, 5.448], [4.257, 4.004, 6.361], [5.448, 7.344, 12.14], [6.809, 1.273, 11.136], [0.43, 8.338, 13.183], [9.595, 7.562, 13.721], [0.467, 5.274, 8.759], [1.045, 0.408, 14.477], [7.4, 9.56, 12.675], [-0.004, 9.85, 13.768], [6.55, 6.152, 6.244], [4.875, 10.09, 23.584], [7.34, 8.671, 22.241], [2.325, 10.213, 23.697], [2.644, 8.737, 18.184], [4.958, 6.94, 15.308], [-0.295, 1.495, 21.727], [2.129, 3.319, 17.867], [9.848, 10.241, 23.74], [9.176, 1.667, 23.387], [6.363, 5.051, 18.467], [0.302, 6.968, 19.877], [3.103, 4.978, 13.639], [8.944, 5.004, 23.254], [0.446, 1.917, 14.364], [7.697, 9.765, 16.311], [7.005, 5.949, 14.012], [5.672, 8.915, 18.033], [-0.357, 5.034, 21.682], [2.436, 6.871, 23.625], [7.365, 4.819, 22.07], [4.625, 1.726, 19.653], [-0.06, 3.33, 23.534], [7.809, 6.696, 23.715], [6.096, 10.275, 22.014], [6.349, 1.835, 15.152], [1.55, 10.491, 15.917], [4.737, 5.411, 21.548], [4.212, 8.909, 19.397], [4.904, 1.614, 21.778], [6.58, 7.075, 18.363], [3.58, 8.553, 23.135], [1.27, 3.326, 22.008], [7.214, 10.449, 18.212], [2.092, 8.58, 21.721], [0.981, 10.276, 22.091], [5.856, 4.394, 15.705], [3.632, 1.367, 23.388], [9.625, 1.454, 19.569], [4.556, 6.847, 19.112], [9.002, 8.346, 23.292], [-0.251, 6.756, 23.596], [4.047, 4.102, 17.604], [2.17, 5.118, 21.78], [5.87, 3.389, 20.184], [5.157, 2.057, 24.396], [4.545, 4.826, 19.485], [-0.062, 9.472, 17.715], [8.027, 3.276, 24.096], [6.306, 6.645, 22.197], [7.672, 4.52, 19.985], [7.415, 1.186, 22.666], [7.163, 6.646, 20.312], [3.699, 5.254, 23.289], [4.952, 2.622, 16.381], [9.18, 5.048, 18.773], [4.752, 8.584, 21.421], [0.655, 10.301, 19.993], [2.856, 3.331, 23.458], [-0.426, 8.554, 21.689], [8.24, 8.253, 18.378], [5.859, 10.508, 19.994], [4.928, 7.083, 23.572], [2.11, 1.462, 21.866], [1.063, 6.78, 22.027], [2.043, 3.474, 14.207], [8.486, 10.293, 19.884], [5.388, 4.609, 24.076], [3.182, 3.225, 19.847], [1.773, 10.526, 17.95], [7.962, 9.544, 10.208], [9.86, 8.769, 19.498], [6.217, 3.124, 23.156], [9.959, 1.749, 12.068], [8.632, 2.884, 20.424], [6.177, 3.647, 13.191], [5.786, 1.546, 17.905], [9.215, 8.143, 16.304], [8.808, 3.29, 16.26], [1.627, 3.005, 12.153], [1.566, 3.89, 16.035], [6.682, 10.38, 14.593], [3.28, 10.741, 19.529], [3.721, 6.968, 13.576], [2.505, 6.809, 16.66], [1.797, 7.85, 13.83], [7.882, 7.017, 12.536], [0.782, 1.923, 18.465], [-0.05, 6.71, 17.272]]}, "notes_on_the_results": {"known_limit": "Where our DFT code holds a lanthanide's 4f shell in the core, it uses pslibrary's PAW files with an added f projector. That projector was set by agreement with VASP, so a repeat in VASP isn't wholly independent. "}, "run_times": ["melt and quench of 2 cells with the learned potential PET-MAD, 64 runs (160 atoms): 2,707 to 10,926 s each on 4 vCPUs (AMD EPYC, Intel Xeon).", "r²SCAN relaxation in our DFT code, 126 runs (160 atoms): 123 to 1,698 s each on 16 vCPUs (AMD EPYC, Intel Xeon).", "HSE06 single point in our DFT code, 4 runs (160 atoms): 469 to 783 s each on 16 vCPUs (AMD EPYC, Intel Xeon)."]}